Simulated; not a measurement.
{"property": "formation energy and charge levels of a defect in a 2D semiconductor or insulator", "host": "monolayer InSe (GaSe type)", "formula": "InSe", "defect": "B on a site of Se", "symbol": "B_Se", "series": ["Atoms on a site of Se, in monolayer InSe, with what is put in changing", "Monolayers with B on the site of an anion, with the host changing"], "method": "Plane-wave PAW DFT in our DFT code, on a free-standing monolayer that repeats only in its plane, with no symmetry and no vibrations. r²SCAN+rVV10 made 75 rough relaxations in a cell of 36 sites at one k-point, from different sites, remade bonds, random moves and net spins, and from the lowest neutral shapes among 120 relaxations in the learned potential PET-MAD and in another. r²SCAN+rVV10 relaxed the lowest few at each charge in the main cell of 144 sites at Γ, and HSE06, which has no dispersion here, relaxed the lowest few of those, and each charge's shape at the next. r²SCAN+rVV10 also tried HSE06's lowest. rev-vdW-DF2 relaxed only r²SCAN+rVV10's lowest, or failing that HSE06's. Each of these three functionals has its own lattice, which is held. Forces were brought under 0.025 eV/Å. The charges from −2 to +2 were tried. The screened hybrid is a single point on HSE06's structure. It is r²SCAN with a share of exact exchange that follows the sheet's calculated screening, from 14% at short range to 100% at long range. Spin–orbit coupling is only in the values that name it, which are single points with any moment along the normal. Each listed charge's lowest state in the main cell was tested by our DFT code's search for lower electronic states. A charged cell is corrected to a lone defect by our own form of the dielectric-slab correction (after Komsa and others, Phys. Rev. X 4, 031044), with r²SCAN+rVV10's static polarisabilities and the far atoms' potentials.", "lab_check_and_known_error": "This kind missed its lab check for levels, sites and ionisation energies, and passed it for the type of doping. The levels were measured by tunnelling in Mo and W dichalcogenides on substrates, while these sheets are free, and are themselves uncertain by 0.1 to 0.35 eV. With spin–orbit shifts added, HSE06's one-electron levels missed 21 measured depths by 0.30 eV on average (14% of the gap, against a mark of 10%), mostly by being shallower, and ordered 87% of clearly different pairs rightly. Its charge transition levels missed 12 by 0.29 eV (15%), the screened hybrid's by 0.27 (14%), and both ordered only 55% rightly. HSE06 had the measured type of doping in 24 of 26 cases, and the site, shape or spin in 10 of 14, some of them measured on thicker crystals, and two hosts' ionisation energies missed by 3% on average. Before doubtful measurements were set aside those were 25 of 29, 10 of 15 and, for three hosts, 6%. No formation energy was checked against a measurement. In r²SCAN+rVV10, and mostly in Mo and W dichalcogenides, a cell about twice as large moved formation energies and levels by 0.02 eV on average (under 1% of the mean energy or gap), though a shallow carrier's can move by 0.2. In that functional VASP repeated 49 formation energies to 0.02 eV on average (0.7% of their mean size), and 99 levels to under 0.01 eV (0.3% of the gap). In 59 cases from across this kind, a search with three times the starts found an HSE06 state that was over 0.1 eV lower (4% of a typical gap) at 10 of 195 charges, by up to 0.85 eV, though at none in a Mo or W dichalcogenide.", "definitions": "A defect counts as named while its guests stay near their sites and no other atom leaves its own by most of a bond. Other defects of the same atoms, such as swaps, weren't searched in full. Charge transition levels are thermodynamic, between the lowest shapes and spins found at each charge, and include the weakly screened energy of charging a sheet in vacuum. Of the band gaps, only the screened hybrid's and G₀W₀'s have that energy too, so a level just beyond another method's edge (a negative depth) can be inside a free sheet's gap. The screened hybrid's depths can be a few tenths of an eV too large, as its gap is mostly wider than G₀W₀'s and lacks spin–orbit coupling. A substrate or a dielectric would narrow the gap, and make donors and acceptors shallower. A carrier spreads over the cell if its mean weight on the outer half of the atoms is over 60% of that on all. A charge that is only such a carrier isn't counted, and a method that doesn't hold a charge has no value for its levels. A defect that is positive at mid-gap acts as a donor, and one that is negative as an acceptor, while a neutral one may still be a deep trap. There two charges are given where a level lies within 0.1 eV, and a neutral defect's spread carrier counts as given up. The screening length is 2π times the in-plane polarisability. One-electron levels are Kohn–Sham eigenvalues above that method's valence band, aligned by the far atoms with no charge correction. They're among the ten bands on either side of the last filled one, less those that spread over the cell. Without spin or spin–orbit coupling each holds two electrons. HSE06's solid reservoirs have r²SCAN+rVV10's cells, which are scaled to its own minimum unless they hold layers, chains or molecules. In a limit that is rich in one of the host's elements, the monolayer sets the other's, and no further compound is considered. A method in which the monolayer is unstable against its elements has no such limits. Heights count from the bent sheet, and nearest atoms are in Å from the defect's middle, with z along the normal. Moments are Hirshfeld's. A small v is a vacancy.", "notes": ["B_Se(+1) bends or strains the whole cell, so its energy depends on the cell's size.", "In r²SCAN+rVV10 the level to the charge -2 lies well inside the conduction band, and isn't listed.", "In the screened hybrid the charge +2 isn't listed as stable, since it's the lowest only at Fermi levels where the perfect sheet itself traps carriers, or within 0.05 eV of those."], "host_values": {"lattice_constants_Å": {"HSE06": [4.039], "r²SCAN+rVV10": [4.007], "rev-vdW-DF2": [4.049]}, "bonds_in_HSE06_Å": {"In–Se": [2.65], "In–In": [2.8]}, "band_gap_eV": {"HSE06": 2.27, "screened hybrid": 3.18, "r²SCAN+rVV10": 2.07, "rev-vdW-DF2": 1.46, "r²SCAN+rVV10 with spin–orbit coupling": 2.05, "G₀W₀ from r²SCAN, on HSE06's structure": 3.02}, "valence_band_from_the_vacuum_eV": {"HSE06": -6.43, "screened hybrid": -6.95, "r²SCAN+rVV10": -6.27, "rev-vdW-DF2": -6.16, "r²SCAN+rVV10 with spin–orbit coupling": -6.24}, "static_screening_length_in_r²SCAN+rVV10_Å": 40.1, "carriers_trapped_by_the_perfect_sheet": {"about": "In the same cells and methods, the sheet with no defect was searched for a pair of holes or of electrons that traps itself, from joined atoms and broken bonds, and in HSE06 for a single carrier, from a few distortions. A positive depth means that they are lower trapped than in the band, and a negative one that the state is metastable. No barrier to trapping was calculated, and none of this was checked against a measurement.", "states": [{"carriers": "a hole", "structure_in_HSE06": "No bond is made or broken. The largest moment is 0.09 μB, on Se.", "transition": "(+1/0)", "above_the_valence_band_eV": {"HSE06": -0.24, "screened hybrid": 0.2}}, {"carriers": "two holes", "structure_in_HSE06": "One In lies 1.09 Å outwards from a site of In, with 3 Se at 2.52 Å. One In lies 1.09 Å outwards from a site of In, with 3 Se at 2.52 Å. Those two sites are 2.80 Å apart, one above the other.", "transition": "(+2/0)", "above_the_valence_band_eV": {"HSE06": -0.41, "screened hybrid": -0.05, "r²SCAN+rVV10": -0.74}}]}, "formation_energy_eV_per_formula_unit": {"HSE06": -1.29, "r²SCAN+rVV10": -1.2, "rev-vdW-DF2": -0.89}}, "formation_energy_when_neutral_eV": {"from α-B and solid Se (P3_121)": {"HSE06": 4.73, "r²SCAN+rVV10": 4.62, "rev-vdW-DF2": 4.26}, "on the two limits": "They are lower bounds, since a guest's own compounds with the host's elements may form first, which can raise them by several eV.", "In-rich, with B from α-B": {"HSE06": 3.44, "r²SCAN+rVV10": 3.42, "rev-vdW-DF2": 3.37}, "Se-rich, with B from α-B": {"HSE06": 4.73, "r²SCAN+rVV10": 4.62, "rev-vdW-DF2": 4.26}}, "charge_with_the_Fermi_level_at_mid_gap": {"HSE06": "0", "screened hybrid": "0", "r²SCAN+rVV10": "0", "rev-vdW-DF2": "0"}, "charges_stable_within_the_gap": {"HSE06": [1, 0, -1], "screened hybrid": [1, 0, -1]}, "charge_transition_levels": [{"transition": "(+2/+1)", "from_the_vacuum_eV": {"HSE06": -6.85, "screened hybrid": -6.92, "r²SCAN+rVV10": -6.85, "rev-vdW-DF2": -6.87, "r²SCAN+rVV10 with spin–orbit coupling": -6.85}, "above_the_valence_band_eV": {"HSE06": -0.42, "screened hybrid": 0.02, "r²SCAN+rVV10": -0.58, "rev-vdW-DF2": -0.71, "r²SCAN+rVV10 with spin–orbit coupling": -0.61}, "below_the_conduction_band_eV": {"HSE06": 2.69, "screened hybrid": 3.16, "r²SCAN+rVV10": 2.65, "rev-vdW-DF2": 2.17, "r²SCAN+rVV10 with spin–orbit coupling": 2.65}, "notes_on_the_results": {"caution": ["In HSE06 and the screened hybrid the perfect sheet's own level for trapped holes is deeper than this one or within 0.2 eV of it, so in this step the defect holds them little better, if at all."]}}, {"transition": "(+1/0)", "from_the_vacuum_eV": {"HSE06": -5.65, "screened hybrid": -5.83, "r²SCAN+rVV10": -5.8, "rev-vdW-DF2": -5.75, "r²SCAN+rVV10 with spin–orbit coupling": -5.8}, "above_the_valence_band_eV": {"HSE06": 0.78, "screened hybrid": 1.12, "r²SCAN+rVV10": 0.46, "rev-vdW-DF2": 0.41, "r²SCAN+rVV10 with spin–orbit coupling": 0.44}, "below_the_conduction_band_eV": {"HSE06": 1.49, "screened hybrid": 2.06, "r²SCAN+rVV10": 1.61, "rev-vdW-DF2": 1.06, "r²SCAN+rVV10 with spin–orbit coupling": 1.61}}, {"transition": "(0/-1)", "from_the_vacuum_eV": {"HSE06": -5.13, "screened hybrid": -5.18, "r²SCAN+rVV10": -5.11, "rev-vdW-DF2": -5.19, "r²SCAN+rVV10 with spin–orbit coupling": -5.11}, "above_the_valence_band_eV": {"HSE06": 1.3, "screened hybrid": 1.76, "r²SCAN+rVV10": 1.16, "rev-vdW-DF2": 0.96, "r²SCAN+rVV10 with spin–orbit coupling": 1.13}, "below_the_conduction_band_eV": {"HSE06": 0.97, "screened hybrid": 1.42, "r²SCAN+rVV10": 0.91, "rev-vdW-DF2": 0.5, "r²SCAN+rVV10 with spin–orbit coupling": 0.92}}], "agreement_of_the_methods": "HSE06, r²SCAN+rVV10 and rev-vdW-DF2 agree on the sign of the formation energy from the elements, and span 0.47 eV, or 10% of the largest. HSE06, screened hybrid, r²SCAN+rVV10 and rev-vdW-DF2 agree on its charge at mid-gap. From the vacuum, the 4 functionals' (+2/+1) levels span 0.07 eV, or 3% of HSE06's gap. From the vacuum, the 4 functionals' (+1/0) levels span 0.18 eV, or 8% of HSE06's gap. From the vacuum, the 4 functionals' (0/-1) levels span 0.08 eV, or 4% of HSE06's gap.", "states": [{"charge": 2, "method": "HSE06", "net_spin_μB": 1, "structure": "One In lies 1.21 Å outwards and 0.28 Å sideways from a site of In, with 3 Se at 2.51 (×2) and 2.55 Å. From it, that site's other neighbours are 1 In at 3.90 Å. One Se lies 1.28 Å inwards and 0.49 Å sideways from a site of Se, with 4 In at 2.55, 2.82, 2.85 and 2.91 Å. One B lies 1.90 Å inwards and 0.55 Å sideways from a site of Se, with 4 In at 2.24, 2.28 and 2.32 (×2) Å. Of the host's atoms, these have drawn apart: In–In from 2.80 to 3.42 Å. The sheet bends by 0.5 Å across the cell.", "largest_moments_μB": ["In 0.24", "In 0.16", "Se 0.14", "Se 0.11", "B 0.10", "Se 0.05"], "Bader_charges_e": ["In +1.11", "Se -0.89", "B -0.76"], "one_electron_levels_in_the_gap_eV": {"HSE06": ["1.98: up, empty, 50% on Se, 49% on In", "0.90: down, empty, 49% on In, 41% on Se, 10% on B", "1.99: down, empty, 50% on Se, 49% on In"], "r²SCAN+rVV10 with spin–orbit coupling": ["0.52: empty", "1.64 (×2): empty", "2.00 (×2): empty"]}, "charge_correction_eV": 2.78, "nearest_atoms": ["In 0.81 -0.59 -2.78", "Se 0.78 1.52 -1.35", "B -1.71 -1.12 0.69", "In -3.26 -0.37 2.12", "In 0.27 -0.05 1.04", "In -1.47 -3.40 0.99", "In -2.84 -0.56 -1.26", "Se 3.07 -1.61 -3.17", "Se -1.41 -1.63 -3.36", "In 3.01 3.24 -1.14", "In -1.48 3.22 -0.98", "Se 2.41 -1.32 2.00", "Se 0.54 -4.75 2.11", "Se -3.19 -4.86 2.38", "Se -1.26 5.35 -2.47", "In -1.24 -3.96 -1.99", "Se 2.69 5.42 -2.55", "Se -3.22 1.85 -2.32", "Se 0.69 1.97 2.71", "In 2.78 3.24 1.64", "Se 4.75 2.10 -2.73", "In 2.85 -3.95 -1.79"], "next_states_found": [{"higher_by_eV": {"HSE06": 0.25}, "net_spin_μB": 1, "structure": "One B lies 2.17 Å inwards and 0.34 Å sideways from a site of Se, with 5 In at 2.32 (×2), 2.39 and 2.59 (×2) Å. Around a taken site of Se, In–In has closed from 4.04 to 3.45 Å. Of the host's atoms, these have drawn together: In–In from 4.04 to 3.25 Å. The sheet bends by 0.4 Å across the cell."}]}, {"charge": 1, "method": "HSE06", "net_spin_μB": 0, "structure": "One In lies 1.17 Å outwards and 0.31 Å sideways from a site of In, with 3 Se at 2.49, 2.52 and 2.56 Å. From it, that site's other neighbours are 1 In at 3.92 Å. One Se lies 1.29 Å inwards and 0.49 Å sideways from a site of Se, with 4 In at 2.56, 2.79, 2.82 and 2.95 Å. One B lies 1.80 Å inwards and 0.53 Å sideways from a site of Se, with 4 In at 2.21, 2.27 and 2.33 (×2) Å. Of the host's atoms, these have drawn apart: In–In from 2.80 to 3.41 Å. The sheet bends by 0.5 Å across the cell.", "Bader_charges_e": ["In +1.10", "Se -0.90", "B -0.77"], "one_electron_levels_in_the_gap_eV": {"HSE06": ["0.20: filled, 47% on Se, 42% on In, 10% on B", "2.10: empty, 52% on Se, 48% on In"], "r²SCAN+rVV10 with spin–orbit coupling": ["0.20 (×2): filled", "1.78 (×2): empty"]}, "charge_correction_eV": 0.72, "nearest_atoms": ["In 0.76 -0.62 -2.70", "Se 0.79 1.53 -1.30", "B -1.70 -1.14 0.82", "In -3.22 -0.32 2.20", "In 0.26 -0.03 1.15", "In -1.42 -3.43 0.91", "In -2.79 -0.60 -1.16", "Se -1.42 -1.70 -3.25", "Se 3.04 -1.60 -3.11", "In 2.99 3.23 -1.11", "In -1.47 3.19 -0.91", "Se 0.56 -4.73 2.23", "Se 2.43 -1.32 2.03", "Se -3.16 -4.84 2.41", "Se -1.25 5.34 -2.42", "Se 2.69 5.42 -2.53", "Se -3.20 1.82 -2.26", "In 2.78 3.26 1.67", "In -1.25 -4.11 -1.81", "In 2.76 -3.99 -1.80", "Se 4.75 2.10 -2.70", "Se 0.71 2.01 2.78"], "next_states_found": [{"higher_by_eV": {"HSE06": 0.1}, "net_spin_μB": 0, "structure": "One In lies 1.16 Å outwards and 0.14 Å sideways from a site of In, with 3 Se at 2.51 (×2) and 2.53 Å. From it, that site's other neighbours are 1 In at 4.13 Å. One B lies 1.77 Å inwards and 0.50 Å sideways from a site of Se, with 4 In at 2.22, 2.24 and 2.33 (×2) Å. Those two sites are 4.67 Å apart. Of the host's atoms, these have drawn apart: In–In from 2.80 to 3.38 Å. The sheet bends by 0.5 Å across the cell."}, {"higher_by_eV": {"HSE06": 0.2}, "net_spin_μB": 0, "structure": "One B lies 2.10 Å inwards and 0.32 Å sideways from a site of Se, with 5 In at 2.30 (×2), 2.40 and 2.59 (×2) Å. Around a taken site of Se, In–In has closed from 4.04 to 3.40 Å. Of the host's atoms, these have drawn together: In–In from 4.04 to 3.21 Å. The sheet bends by 0.4 Å across the cell."}]}, {"charge": 0, "method": "HSE06", "net_spin_μB": 1, "structure": "One B lies 1.69 Å inwards and 0.52 Å sideways from a site of Se, with 4 In at 2.20, 2.32 (×2) and 2.36 Å. Of the host's atoms, these have drawn apart: In–In from 2.80 to 3.41 Å. The sheet bends by 0.4 Å across the cell.", "largest_moments_μB": ["In 0.21", "In 0.18", "B 0.17", "Se 0.10", "Se 0.09"], "Bader_charges_e": ["B -0.76"], "one_electron_levels_in_the_gap_eV": {"HSE06": ["0.31: up, filled, 48% on Se, 43% on In, 9% on B", "0.44: up, filled, 45% on In, 38% on Se, 18% on B", "0.40: down, filled, 44% on In, 44% on Se, 12% on B", "1.33: down, empty, 49% on In, 34% on Se, 16% on B"], "r²SCAN+rVV10 with spin–orbit coupling": ["0.29: filled", "0.38: filled", "0.41: filled", "0.99: empty"]}, "nearest_atoms": ["B -0.23 0.12 0.91", "In -1.67 1.08 2.26", "In 1.89 1.03 1.11", "In 0.11 -2.18 0.95", "In -1.29 0.70 -1.12", "Se 2.09 -3.42 2.34", "Se 4.03 -0.07 2.28", "In 2.29 0.96 -1.83", "Se -1.66 -3.52 2.48", "In 0.32 -2.66 -1.79", "Se 2.23 3.25 2.56", "Se 0.30 -0.24 -3.03"], "next_states_found": [{"higher_by_eV": {"HSE06": 0.34}, "net_spin_μB": 1, "structure": "One In lies 1.92 Å outwards from a site of In, with 3 Se at 2.64, 2.68 and 2.76 Å. From it, that site's other neighbours are 1 In at 4.50 Å. One Se lies 1.25 Å inwards and 0.51 Å sideways from a site of Se, with 4 In at 2.74 (×2), 2.76 and 2.86 Å. One B lies 1.80 Å inwards and 0.52 Å sideways from a site of Se, with 4 In at 2.20, 2.27 and 2.31 (×2) Å. Of the host's atoms, these have drawn apart: In–In from 2.80 to 3.43 Å. The sheet bends by 0.5 Å across the cell."}]}, {"charge": -1, "method": "HSE06", "net_spin_μB": 0, "structure": "One B lies 1.55 Å inwards and 0.46 Å sideways from a site of Se, with 4 In at 2.17, 2.29 (×2) and 2.37 Å. Of the host's atoms, these have drawn apart: In–In from 2.80 to 3.38 Å. The sheet bends by 0.4 Å across the cell.", "Bader_charges_e": ["B -0.77"], "one_electron_levels_in_the_gap_eV": {"HSE06": ["0.07 (×2): filled, 66% on Se, 33% on In", "0.52: filled, 46% on Se, 44% on In, 10% on B", "0.72: filled, 47% on In, 34% on Se, 20% on B"], "r²SCAN+rVV10 with spin–orbit coupling": ["0.07 (×4): filled", "0.52 (×2): filled", "0.72 (×2): filled"]}, "charge_correction_eV": 0.66, "nearest_atoms": ["B -0.20 0.11 1.09", "In -1.72 0.99 2.36", "In 1.89 1.04 1.06", "In 0.04 -2.16 1.06", "In -1.22 0.70 -0.97", "Se 4.01 -0.08 2.38", "Se 2.07 -3.43 2.37", "In 2.42 1.04 -1.69", "In 0.30 -2.62 -1.70", "Se 2.22 3.27 2.57", "Se -1.72 -3.56 2.56", "Se 0.35 -0.20 -2.90"], "next_states_found": [{"higher_by_eV": {"HSE06": 0.02}, "net_spin_μB": 0, "structure": "One B lies 0.73 Å inwards from a site of Se, with 3 In at 2.24 Å."}]}], "lowest_neutral_shapes_of_the_search": [{"method": "r²SCAN+rVV10, roughly, in the small cell", "above_the_lowest_eV": 0.0, "net_spin_μB": 1, "structure": "One B lies 1.65 Å inwards and 0.59 Å sideways from a site of Se, with 4 In at 2.19, 2.29 (×2) and 2.35 Å. Of the host's atoms, these have drawn apart: In–In from 2.78 to 3.37 Å. The sheet bends by 0.2 Å across the cell."}, {"method": "r²SCAN+rVV10, roughly, in the small cell", "above_the_lowest_eV": 0.15, "net_spin_μB": 1, "structure": "One B lies 0.88 Å inwards and 0.06 Å sideways from a site of Se, with 3 In at 2.24 and 2.28 (×2) Å."}, {"method": "r²SCAN+rVV10, roughly, in the small cell", "above_the_lowest_eV": 0.4, "net_spin_μB": 1, "structure": "One In lies 1.89 Å outwards and 0.22 Å sideways from a site of In, with 3 Se at 2.65, 2.68 and 2.74 Å. From it, that site's other neighbours are 1 In at 4.54 Å. One Se lies 1.29 Å inwards and 0.61 Å sideways from a site of Se, with 4 In at 2.73 (×2), 2.74 and 2.86 Å. One B lies 1.76 Å inwards and 0.56 Å sideways from a site of Se, with 4 In at 2.20, 2.27 and 2.30 (×2) Å. Of the host's atoms, these have drawn apart: In–In from 2.78 to 3.39 Å. The sheet bends by 0.2 Å across the cell."}, {"method": "r²SCAN+rVV10, roughly, in the small cell", "above_the_lowest_eV": 1.21, "net_spin_μB": 3, "structure": "One B lies 0.48 Å inwards from a site of Se, with 3 In at 2.32 Å."}], "run_times": ["r²SCAN+rVV10 single point in our DFT code (36 atoms): 12 s on 4 vCPUs (AMD EPYC).", "r²SCAN+rVV10 rough relaxations of the search, up to eight in turn, in our DFT code, 17 runs (36 atoms): 45 to 1,959 s each on 4 vCPUs (AMD EPYC, Intel Xeon).", "relaxations with a learned potential, and not DFT (36 atoms): 6 s on one shared H100.", "relaxations with the learned potential PET-MAD, and not DFT (36 atoms): 93 s on 16 vCPUs (AMD EPYC).", "r²SCAN+rVV10 single point in our DFT code, 6 runs (144 atoms): 71 to 149 s each on 16 vCPUs (AMD EPYC, Intel Xeon).", "r²SCAN+rVV10 relaxation in our DFT code, 13 runs (144 atoms): 122 to 1,296 s each on 16 vCPUs (AMD EPYC, Intel Xeon).", "HSE06 single point in our DFT code (144 atoms): 15 s on one H200.", "HSE06 relaxation in our DFT code, 17 runs (144 atoms): 14 to 43 s each on one H200.", "HSE06 search for a lower electronic state in our DFT code, 4 runs (144 atoms): 43 to 52 s each on one H200.", "r²SCAN+rVV10 search for a lower electronic state in our DFT code, 5 runs (144 atoms): 214 to 1,515 s each on 16 vCPUs (AMD EPYC, Intel Xeon).", "screened hybrid single point in our DFT code (144 atoms): 53 s on one H200.", "screened hybrid single point with a search for a lower electronic state in our DFT code, 4 runs (144 atoms): 69 to 179 s each on one H200.", "rev-vdW-DF2 single point in our DFT code (144 atoms): 48 s on 16 vCPUs (AMD EPYC).", "rev-vdW-DF2 relaxation with a search for a lower electronic state in our DFT code, 4 runs (144 atoms): 180 to 384 s each on 16 vCPUs (AMD EPYC, Intel Xeon).", "r²SCAN+rVV10 spin–orbit single point in our DFT code (144 atoms): 18 s on one H200.", "r²SCAN+rVV10 spin–orbit single point with a search for a lower electronic state in our DFT code, 4 runs (144 atoms): 16 to 48 s each on one H200.", "HSE06 search for a lower electronic state in our DFT code, in which at least one calculation stopped for want of memory (144 atoms): 1,520 s on 16 vCPUs (Intel Xeon).", "HSE06 search for a lower electronic state in our DFT code (144 atoms): 4,872 s on 60 vCPUs (Intel Xeon).", "r²SCAN+rVV10 search for a lower electronic state in our DFT code, in which at least one calculation stopped for want of memory (144 atoms): 167 s on 16 vCPUs (AMD EPYC).", "r²SCAN+rVV10 search for a lower electronic state in our DFT code (144 atoms): 14 s on one H200."]}